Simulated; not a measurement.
{"formula": "KSb4F13", "space_group": "I-4", "property": "piezoelectric response", "method": {"name": "r²SCAN, from the Berry phases and stresses of strained cells, the Born charges and the vibrations at Γ, at 0 K", "program": "dft", "known_error": "In our tests of r²SCAN on three crystals like wurtzite, d₃₃ was 2 to 20% from the measured one, and a soft crystal's coefficients, or those whose electrons' and atoms' parts largely cancel, can be much further off."}, "notes": ["The coefficients are the independent ones of one domain, in Voigt's notation, with x along a and y in the plane of a and b. e is for a held strain, and d for a free crystal. Both change sign in the inverted crystal.", "The values leave out spin–orbit coupling.", "The remaining notes are on the crystal's structure and ground state.", "The gap of a halide in r²SCAN is typically 25 to 35% too narrow, by our tests."], "values": {"largest_longitudinal_e_C_per_m2": 0.34, "largest_longitudinal_d_pC_per_N": 17.1, "largest_shear_d_pC_per_N": 47.6, "size_of_hydrostatic_d_pC_per_N": 0.0, "largest_longitudinal_g_mV_m_per_N": 116, "largest_thickness_coupling_k2_percent": 2.1, "largest_shear_thickness_coupling_k2_percent": 7.5, "largest_clamped_film_e31f_C_per_m2": 0.51, "largest_harvesting_figure_GPa": 1.9, "e_C_per_m2": {"e14": -0.15, "e15": -0.29, "e31": -0.29, "e36": 0.23}, "d_pC_per_N": {"d14": -14.0, "d15": -27.3, "d31": -17.0, "d36": 33.4}, "elastic_constants_GPa": {"C11": 35.7, "C12": 11.1, "C13": 16.1, "C33": 49.5, "C44": 10.7, "C66": 10.6, "C16": 3.7}}, "structure": {"cell": {"a": 9.551, "c": 6.371}, "sites": [["K", "2a", 0, 0, 0], ["Sb", "8g", 0.0241, 0.2979, 0.497], ["F", "2c", 0, 0.5, 0.25], ["F", "8g", 0.0709, 0.8501, 0.6633], ["F", "8g", 0.0846, 0.3675, 0.9032], ["F", "8g", 0.0959, 0.7701, 0.2713]], "relaxed_in": "r²SCAN", "starting_structure": "a calculated one from the Materials Project"}, "ground_state": {"method": "r²SCAN", "program": "dft", "energy_above_hull_meV_per_atom": 0, "magnetic_order": "none"}, "notes_on_the_results": {"notes": ["The longitudinal e is largest in size along (x, y, z) = (−0.03, 0.82, 0.58), at +0.34 C/m². Of that, +0.02 comes from the electrons with the atoms held, and +0.32 from the atoms' shifts.", "A plate's most nearly longitudinal thickness vibration has a coupling k² of up to 2.1%, with the plate's normal along (x, y, z) = (0.85, 0.00, 0.53). Along it, the static permittivity with the cell held is 15.1, and the stiffness against stretching is 37 GPa. A shear thickness vibration's k² is up to 7.5%, with the normal along (x, y, z) = (−0.23, 0.97, 0.00). Its motion is along (x, y, z) = (0.00, 0.00, 1.00), with an e of 0.33 C/m² in size and a stiffness at zero field of 10.7 GPa. The static permittivity along that normal is 13.9.", "In a film that its substrate holds in the plane, the transverse coefficient e₃₁,f, which is the charge on its faces for a stretch in the plane, is up to 0.51 C/m² in size, with the film's normal along (x, y, z) = (0.05, 0.83, 0.55). With that normal, e₃₁,f is −0.51 C/m² for a stretch along (x, y, z) = (0.67, −0.44, 0.60), against −0.11 for one across that. Of the −0.51, −0.05 comes from the electrons with the atoms held, and −0.46 from the atoms' shifts. The harvesting figure e₃₁,f²/ε is up to 1.9 GPa, with the normal along (x, y, z) = (0.08, 0.86, 0.51), where e₃₁,f is 0.50 C/m² in size and the film's relative permittivity is 15.4.", "In size, the largest longitudinal d is 17.1 pC/N, along (x, y, z) = (0.82, 0.00, 0.58). The largest voltage coefficient g of a plate with electrodes on its faces, which is d over the free crystal's permittivity, both along its normal, is 116 mV m/N, along (x, y, z) = (0.84, 0.00, 0.54). The largest shear coefficient of any cut is 47.6 pC/N in size, with the field along c, and the shear in the plane normal to the field. The crystal isn't polar, so an equal pressure on all sides gives no polarisation."]}, "run_times": {"this_property": ["r²SCAN DFPT Γ-point phonons, permittivity and Born charges with their ground state (18 atoms, 32 k-points, further k-points of its own for the field's response): 33 s on 16 vCPUs (AMD EPYC).", "r²SCAN single point with Berry-phase polarisation, 3 runs (18 atoms, 4×4×4 k-mesh): 19 to 27 s each on 4 vCPUs (AMD EPYC), summing to 72 s.", "r²SCAN single point with Berry-phase polarisation, 2 runs (18 atoms, 4×4×4 k-mesh): 11 to 13 s each on 16 vCPUs (AMD EPYC).", "Together these used 20 vCPU-minutes."]}}